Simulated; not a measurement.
{"formula": "ScPd2Bi", "space_group": "Fm-3m", "property": "orbital make-up of the electronic states", "method": {"name": "r²SCAN, with Löwdin's projections of the states", "program": "our DFT code", "known_error": "In our tests on 61 crystals, our DFT code and VASP agreed within 0.05 eV on a centre and 1 point on a share nine times in ten, but another choice of orbitals often changes a share by 10 to 60% of itself, and typically moves a centre by 0.1 eV, or by 0.3 for an early metal's d and 0.7 for a metal's p."}, "notes": ["Our DFT code projects the states on free atoms' orbitals, made orthogonal by Löwdin's method, and our own script averages over energy, so counts and shares are approximate.", "A shell's centre is the mean energy of the middle 80% of its filled states, over all its element's atoms, and its marks are the means around their 10% and 90% points. Its count includes its share of the bonds, so a formally empty shell has one too.", "Energies are from the Fermi level, and states are counted down to −12 eV, or −17 for Sc 3d, Bi 6s and Bi 6p. A shell may have gaps between its marks, so its centre is a mean and needn't be a level. Weight in a distant band can pull a mark far out, and the centre too.", "Densities of states are of both spins, and are converged to about 5%, except beside narrow peaks and in dips. Those at the Fermi level are averaged over about 0.1 eV, so beside a steep edge they take in its tail.", "The rest of the states lies in shells that aren't named, such as most elements' outer s, or in no orbital, as between the atoms. Most metals' empty p shells aren't projected on, so their neighbours' counts and shares take in part of that weight.", "The d shell of Sc is wide enough to take in part of the neighbours' states, so its weight in the filled states and at the Fermi level can be too high.", "These states are calculated without spin–orbit coupling, which would split Bi 6p."], "values": {"filled_shells": {"Sc 3d": {"electrons_per_atom": 1.7, "centre_eV": -2.64, "lower_mark_eV": -5.7, "upper_mark_eV": -0.4}, "Pd 4d": {"electrons_per_atom": 9.4, "centre_eV": -3.37, "lower_mark_eV": -4.7, "upper_mark_eV": -1.9}, "Bi 6s": {"electrons_per_atom": 1.7, "centre_eV": -11.63, "lower_mark_eV": -12.4, "upper_mark_eV": -4.5}, "Bi 6p": {"electrons_per_atom": 3.6, "centre_eV": -3.95, "lower_mark_eV": -6.0, "upper_mark_eV": -0.9}}, "states_at_the_fermi_level_per_eV_per_atom": 0.32, "mean_states_per_eV_per_atom_in_ranges_from_the_fermi_level": {"−1.5 to 0 eV": 0.58, "−0.3 to 0 eV": 0.28, "0 to 0.3 eV": 0.32, "0 to 1.5 eV": 0.61}, "shares_at_the_fermi_level_percent": {"Sc 3d": 47, "Pd 4d": 21, "Bi 6p": 12, "Bi 6s": 3, "the rest": 17}, "states_at_the_fermi_level_per_eV_per_atom_of_its_element": {"Sc 3d": 0.6, "Pd 4d": 0.13, "Bi 6s": 0.033, "Bi 6p": 0.15}}, "structure": {"cell": {"a": 6.702}, "sites": [["Sc", "4a", 0, 0, 0], ["Pd", "8c", 0.25, 0.25, 0.25], ["Bi", "4b", 0.5, 0.5, 0.5]], "relaxed_in": "r²SCAN", "starting_structure": "a calculated one from the Alexandria database"}, "ground_state": {"method": "r²SCAN", "program": "our DFT code", "energy_above_hull_meV_per_atom": 113, "magnetic_order": "none"}, "notes_on_the_results": {"notes": ["Within 1.5 eV of the Fermi level the density of states, per eV and atom and averaged over about 0.1 eV, is highest (1.40) at the upper end of that range. Within 1.5 eV of the Fermi level it is lowest (0.27) at −0.15 eV."]}, "run_times": {"this_property": ["Our DFT code, r²SCAN single point with density of states (4 atoms, 9×9×9 k-mesh, 17×17×17 k-mesh for the density of states): 15 s on 4 vCPUs (Intel Xeon)."]}}